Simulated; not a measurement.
{"formula": "NaAgPbBr4", "space_group": "Imma", "property": "refractive index and optical absorption", "method": {"name": "r²SCAN with spin–orbit coupling, by independent particles, with the shift that would give HSE06's gap without the coupling, and without excitons, local fields or phonons", "program": "dft", "known_error": "In our tests it missed 15 measured gaps of compounds of Tl, Pb or Bi by 0.4 eV on average, mostly too low, and eight refractive indices were 4% too high."}, "notes": ["Each transition is smeared by 0.1 eV, which limits how well an onset is placed.", "In our tests on five halides of Tl or Pb, HSE06's gap with the coupling was 0.4 to 1.0 eV narrower than the measured one.", "The remaining notes are on the crystal's structure and ground state.", "r²SCAN+rVV10 puts Cu's and Ag's filled d levels too high, so such a compound's gap is typically 1 to 2 eV too narrow, and can close.", "With spin–orbit coupling a gap in r²SCAN+rVV10 is usually too narrow, so it needn't be nearer the real one than the gap without."], "structure": {"cell": {"a": 8.383, "b": 8.813, "c": 11.844}, "sites": [["Na", "4c", 0.25, 0.25, 0.25], ["Ag", "4e", 0, 0.25, 0.6526], ["Pb", "4a", 0, 0, 0], ["Br", "8h", 0, 0.0207, 0.2532], ["Br", "8i", 0.2496, 0.25, -0.0004]], "relaxed_in": "r²SCAN+rVV10", "starting_structure": "a calculated one from the Alexandria database"}, "values": {"refractive_index_at_long_wavelengths": 2.04, "electronic_permittivity": 4.15, "refractive_index_at_589_nm": 2.14, "refractive_index_at_589_nm_by_polarisation": {"along a": 2.12, "along b": 2.16, "along c": 2.14}, "birefringence_at_long_wavelengths": 0.039, "birefringence_at_589_nm": 0.04, "abbe_number": 13, "onset_of_direct_absorption_at_1_per_μm_eV": 3.39, "onset_above_band_gap_eV": 0.16, "onset_of_direct_absorption_at_10_per_μm_eV": 3.57, "direct_absorption_at_589_nm_per_μm": 0, "efficiency_of_an_ideal_solar_cell_0.5_μm_thick_by_direct_absorption_percent": 1.6}, "ground_state": {"method": "r²SCAN+rVV10", "program": "dft", "energy_above_hull_meV_per_atom": 42, "magnetic_order": "none"}, "notes_on_the_results": {"notes": ["Every transition is moved up by 0.56 eV, which without the coupling would make the least direct gap 3.84 eV, as in HSE06. The coupling narrows r²SCAN's least direct gap by 0.45 eV, to 2.83 eV, which the shift makes 3.39 eV. It narrows r²SCAN's band gap by 0.43 eV, and the same change turns the 3.67 eV in HSE06 into 3.23 eV.", "All polarisations reach 1 per μm together, at 3.39 eV.", "Up to 10 eV, the mean ε₂, smoothed by 0.1 eV, has peaks of 3.5 at 4.2 eV, 4.6 at 5.5 eV and 3.5 at 8.8 eV.", "Without the coupling, by the same functional and shift, absorption would reach 1 per μm at 3.85 eV, which is 0.18 eV above its band gap of 3.67 eV; the spread between polarisations would be 0.17 eV; the index at 589 nm would be 2.08; the Abbe number would be 17.2; a film's efficiency would be 0.1%."]}, "run_times": {"this_property": ["r²SCAN single point, 2 runs (14 atoms): 8 s (3×3×3 k-mesh) and 15 s (108 k-points) on 4 vCPUs.", "r²SCAN single point with band energies (14 atoms, 3×3×3 k-mesh, bands at 55 k-points): 7 s on 16 vCPUs (Intel Xeon).", "r²SCAN single point with band energies (14 atoms, 3×3×3 k-mesh, bands at 28 k-points): 30 s on 4 vCPUs (Intel Xeon).", "HSE06 single point with band energies (14 atoms, 16 k-points, bands at 5 k-points): 22 s on 16 vCPUs (Intel Xeon).", "r²SCAN+SOC single point with band energies (14 atoms, 3×3×3 k-mesh, with a search for the band edges over many further k-points): 18 s on 16 vCPUs (Intel Xeon).", "r²SCAN+SOC single point with independent-particle optics (14 atoms, 48 k-points, 1,296-point k-mesh for the optics, 294 bands): 13 min on 16 vCPUs (Intel Xeon).", "r²SCAN single point with independent-particle optics (14 atoms, 48 k-points, 1,296-point k-mesh for the optics, 147 bands): 2.1 min on 16 vCPUs (Intel Xeon).", "r²SCAN single point with independent-particle optics (14 atoms, 48 k-points, 147 bands, k·p interpolation between the k-points): 1.9 min on 4 vCPUs (Intel Xeon).", "Together these used 4.3 vCPU-hours."]}}